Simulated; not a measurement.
{"formula": "Sn5Se6", "space_group": "C2/m", "property": "surface energy and work function", "of": {"face": "(0 0 1)", "termination": "half a plane of Sn, with Se at 1.62 Å beneath it as cut"}, "method": {"name": "r²SCAN+rVV10 on a slab", "program": "dft", "known_error": "In our r²SCAN tests, work functions were 0.2 eV too low on average and up to 0.7 (37 faces of 16 crystals), and five elements' mean surface energies within 21% of measurement; compounds' are untested."}, "notes": ["The surface stress is rough: in our test on one face of a metal, it went from 0.8 to 1.9 N/m with the mesh and the thickness.", "The cut leaves half of one plane on each side, and a face that ends in a whole plane can have very different values.", "The cut breaks 13.6 Sn–Se (2.84 to 2.94 Å) bonds per nm², for the two new faces together.", "The slab is bare and stoichiometric. A learned potential (PET-OMat) chose its cut and starting positions, from which r²SCAN+rVV10 relaxed it. A reconstruction may have been missed, and no other thickness was tried.", "The values leave out spin–orbit coupling."], "caution": "Some of these results are doubtful; see the notes after them.", "values": {"surface_energy_J_per_m2": 0.33, "work_function_eV": 4.48, "tensile_surface_stress_averaged_over_directions_N_per_m": 0.3, "outer_atoms_move_out_from_slab_middle_A": {"Sn": -0.19}}, "structure": {"cell": {"a": 7.126, "b": 12.371, "c": 7.151, "beta": 109.31}, "sites": [["Sn", "2a", 0, 0, 0], ["Sn", "4g", 0, 0.3317, 0], ["Sn", "4h", 0, 0.1635, 0.5], ["Se", "4i", 0.2434, 0, 0.7406], ["Se", "8j", 0.2459, 0.1698, 0.2474]], "relaxed_in": "r²SCAN+rVV10", "starting_structure": "a calculated one from the Alexandria database", "slab": {"atoms": 44, "thickness_A": 13.5, "surface_cell": {"a": 7.14, "b": 12.35, "gamma": 89.9}}}, "ground_state": {"method": "r²SCAN+rVV10", "program": "dft", "energy_above_hull_meV_per_atom": 46, "magnetic_order": "none"}, "notes_on_the_results": {"notes": ["The atoms of so soft a crystal can stay where the learned potential left them, with forces under the limit, so the outer atoms' moves are unsure."]}, "run_times": {"this_property": ["The learned potential PET-OMat, first guess at the structure, which DFT may not use (11 atoms): 13 s on 4 vCPUs (AMD EPYC).", "The learned potential PET-OMat, screening and relaxations of candidate slabs, 3 runs (at most 112 atoms): from 40 s (1 face) to 3.8 min (17 faces) on 16 vCPUs, summing to 5.3 min.", "r²SCAN+rVV10 relaxation in a fixed cell (44 atoms, 15 k-points, cell with vacuum, 9 steps): 78 s on 16 vCPUs (AMD EPYC).", "r²SCAN+rVV10 single point, 4 runs: from 27 s (11 atoms, 690 k-points) to 71 s (22 atoms, 400 k-points) on 16 vCPUs (AMD EPYC), summing to 3.5 min.", "r²SCAN+rVV10 relaxation in a fixed cell, 2 runs (44 atoms, cell with vacuum): 1.7 min (18 k-points, 6 steps) and 3.2 min (16 k-points, 8 steps) on 16 vCPUs (AMD EPYC).", "r²SCAN+rVV10 single point, 2 runs (44 atoms, cell with vacuum): 82 s (30 k-points) and 1.7 min (40 k-points) on 16 vCPUs (AMD EPYC).", "Together these used 4.8 vCPU-hours.", "These runs were for 3 cuts of its faces together."]}}